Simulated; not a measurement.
{"formula": "La3Mg3In8", "space_group": "Immm", "property": "optical response and colour of a metal", "method": {"name": "r²SCAN", "program": "dft", "known_error": "In our tests on 21 metals, its reflectance near 633 nm missed the measured one by 4 percentage points in the median, but by 19 to 28 in copper, TiN and AuAl₂, and in an earlier test by 38 in VN."}, "notes": ["The spectrum is that of independent particles, without local fields or spin–orbit coupling. The free electrons' damping isn't calculated, but taken as 0.1 eV. The transitions between bands are smeared by 0.1 eV, and their lifetimes, which would smooth peaks and dips, are left out.", "A reflectance is a flat surface's at normal incidence, and the colour is that of its mirror reflection in daylight. They and ε are means over polarisations. The film is free-standing and has that mean ε, and the sunlight is AM1.5G. The sphere is far smaller than the wavelength, and a value for a range is a mean over photon energy.", "r²SCAN misplaces the f levels of La, so the transitions from or to them are unreliable.", "The lowest plasmon is taken as the first energy at which ε₁ rises through zero with an ε₂ under 2, or under 5 if that zero is sharp. The strongest peak of energy loss can lie far higher. Over 8 eV ε₁ often grazes zero, so the plasmon can be many eV wide, and another zero could have counted. Its energy hasn't been tested against measurement."], "values": {"unscreened_plasma_energy_of_free_electrons_eV": 3.0, "least_unscreened_plasma_energy_over_polarisations_eV": 2.53, "polarisation_of_plasmon_and_onset": "along b", "lowest_plasmon_eV": 11.63, "interband_onset_eV": null, "reflectance_percent": {"450 nm": 61, "550 nm": 60, "633 nm": 61, "650 nm": 60}, "permittivity_at_633_nm": {"ε1": -2.4, "ε2": 28}, "interband_ε2": {"0.5 eV": 62, "0.75 eV": 45, "1 eV": 48, "1.25 eV": 37, "1.5 eV": 29, "2 eV": 27, "3 eV": 16, "5 eV": 5.3}, "plasmonic_quality_−ε1/ε2_at_633_nm": 0.09, "colour_CIELAB": {"L*": 82, "a*": 1, "b*": -1, "C*": 2}, "sunlight_absorbed_by_an_opaque_piece_percent": 38, "daylight_through_a_10_nm_film_percent": 18, "width_of_hyperbolic_range_eV": 0.0, "absorption_of_a_small_sphere_in_water_um2_per_um3": {"400 to 700 nm": 12, "700 to 1350 nm": 4.2}, "mean_interband_ε2_from_800_to_2500_nm": 43}, "structure": {"cell": {"a": 4.763, "b": 10.773, "c": 14.348}, "sites": [["La", "2a", 0, 0, 0], ["La", "4i", 0, 0, 0.2989], ["Mg", "2d", 0.5, 0, 0.5], ["Mg", "4h", 0, 0.1913, 0.5], ["In", "8l", 0, 0.2884, 0.1386], ["In", "8l", 0, 0.3668, 0.3452]], "relaxed_in": "r²SCAN", "starting_structure": "a calculated one from the Alexandria database"}, "ground_state": {"method": "r²SCAN", "program": "dft", "energy_above_hull_meV_per_atom": 5, "magnetic_order": "none"}, "notes_on_the_results": {"notes": ["The free electrons' plasma energy is 3.00 eV (3.0 along a, 3.4 along b and 2.5 along c). The plasmon is given for light polarised along b, where the crystal conducts best. That polarisation's ε₁ first rises through zero at 0.62 eV, but with an ε₂ of 48 that is too damped to count as a plasmon. The lowest zero that is sharp, or has little loss, is the plasmon at 11.63 eV.", "For light polarised along b, the ε₂ of the transitions between bands is already over 1 at 0.3 eV, the lowest energy that is looked at, so no onset is given. A clear window, in which it stays under 1 just above the plasmon, is looked for only where the plasmon lies under 5 eV.", "At 633 nm, depending on the polarisation, it reflects 60% along a, 59% along b and 62% along c, a contrast of 3 points.", "The absorption of a small sphere of it in water has no strong, clear peak between 0.5 and 5 eV, but rises to 87 μm² per μm³ by 5 eV. The sphere's plasmon needs ε₁ near −3.5 and a small ε₂.", "From 0.96 eV to 1.96 eV, ε₁ is negative for one polarisation and positive for another, and that is the widest of several such stretches. But to count as hyperbolic it has to be larger in size than ε₂ in both, and no such range is 0.05 eV wide. Within that stretch it comes nearest at 1.24 eV, where ε is 8.6 + 34i along a, −8.6 + 34i along b and −6.6 + 45i along c."]}, "run_times": {"this_property": ["r²SCAN single point with independent-particle optics (14 atoms, 160 k-points, 80-point k-mesh for the optics, 222 bands, k·p interpolation between the k-points): 3.5 min on 4 vCPUs (AMD EPYC)."]}}